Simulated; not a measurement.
{"formula": "PbCl3", "space_group": "Pmmn", "property": "relaxed structure and formation energy", "method": {"name": "r²SCAN+rVV10", "program": "dft", "known_error": "On layered crystals in our tests, it missed measured formation enthalpies by 0.08 eV per atom and volumes by 1.9% on average. Its competing phases and elements may have used any of our builds. Put on one zero, their energies agreed within 0.13 meV per atom in nine of ten, but about one magnetic run in fifty ended in another state."}, "notes": ["A learned potential took the relaxation's first steps, and DFT finished it. No distortion of lower symmetry was looked for, except any that an order of spins or orbitals brings, so the crystal may be unstable against one.", "The values with spin–orbit coupling rest on a further run, with no atom moved. All the others leave it out. In our tests on four compounds of Pb, formation energies lay 0.12 eV per atom below measured enthalpies on average without the coupling, and 0.03 below with it.", "The hull is built from a list of measured and predicted phases of these elements, in the same method. Most of those were relaxed by a learned potential and then loosely by DFT, which in a few left the potential's cell as it was.", "Without spin–orbit coupling, which lowers free atoms of Tl, Pb, Bi and Po, the cohesive energy is too high.", "The states at the Fermi level are averaged over about 0.1 eV.", "A label such as Cl1 counts that element's sites, in the structure's order.", "The formation energy is relative to fcc Pb and Cl₂ molecules.", "Our list of phases has no other structure of this formula, so none was compared."], "caution": "Some of these results are doubtful; see the notes after them.", "values": {"formation_energy_eV_per_atom": -1.041, "energy_above_hull_meV_per_atom": 108, "cohesive_energy_eV_per_atom": 2.8, "band_gap_eV": 0.0, "states_at_fermi_level_per_eV_per_atom": 0.11, "unenhanced_sommerfeld_coefficient_mJ_per_K2_per_mol_of_atoms": 0.27, "density_g_per_cm3": 4.84, "volume_Å3_per_atom": 26.91, "magnetic_order": "none", "formation_energy_with_spin_orbit_eV_per_atom": -0.959, "band_gap_with_spin_orbit_eV": 0.0, "states_at_fermi_level_with_spin_orbit_per_eV_per_atom": 0.11, "dimensions_of_bonding": 2, "is_polar": false, "nearest_neighbours_Å": {"Cl–Cl": 2.61, "Pb–Cl": 2.95}, "neighbours": {"Pb": "8 Cl (2 at 2.95, 2 at 2.98 and 4 at 2.99 Å)", "Cl1": "4 Pb (2 at 2.95 and 2 at 2.98 Å)", "Cl2": "2 Cl at 2.61 and 2.70 Å (180° apart) and 2 Pb at 2.99 Å"}, "lowest_mixture_of_other_formulas": [{"formula": "PbCl2", "space_group": "Pnma", "share_of_atoms": 0.75, "formation_energy_eV_per_atom": -1.464, "structure_is_from": "the Materials Project"}, {"formula": "Cl2", "space_group": "Cmce", "share_of_atoms": 0.25, "formation_energy_eV_per_atom": -0.207, "structure_is_from": "the Materials Project"}], "energy_above_that_mixture_meV_per_atom": 108}, "structure": {"origin_choice": 2, "cell": {"a": 4.38, "b": 5.304, "c": 9.266}, "sites": [["Pb", "2a", 0.25, 0.25, 0.1795], ["Cl", "2b", 0.25, 0.75, 0.039], ["Cl", "4e", 0.25, 0.0044, 0.6561]], "relaxed_in": "r²SCAN+rVV10", "before_relaxation": {"source": "a calculated one from the Alexandria database", "space_group": "Pmmn", "origin_choice": 2, "cell": {"a": 4.423, "b": 5.32, "c": 10.087}, "sites": [["Pb", "2a", 0.25, 0.25, 0.1699], ["Cl", "2b", 0.25, 0.75, 0.0335], ["Cl", "4e", 0.25, 0.0033, 0.6734]]}}, "notes_on_the_results": {"notes": ["Through its 8 Cl, Pb shares faces with 2 Pb, edges with 4 Pb, and corners with 2 Pb.", "The strongest bonds, judged by their lengths, form layers, and the shortest contact between those is Cl–Cl at 3.63 Å.", "No moments survive from a start with parallel spins.", "In our runs, under 1% of the halogen-rich crystals that began from a measured structure were metals without moments. So the real crystal may distort, split its valences or take moments, and have a gap, though HSE06 seldom opened one in such a metal's own structure."]}, "run_times": {"relaxation_and_ground_state": ["The learned potential PET-MAD, first guess at the structure, which DFT may not use (8 atoms): 20 s on 4 vCPUs (AMD EPYC).", "r²SCAN+rVV10 single point, 3 runs (8 atoms): from 8 s (80 k-points, light settings) to 16 s (48 k-points, spin-polarised) on 4 vCPUs (Intel Xeon), summing to 35 s.", "r²SCAN+rVV10 relaxation, 2 runs (8 atoms): 10 s (180 k-points, 8 steps) and 12 s (392 k-points, 4 steps) on 16 vCPUs (Intel Xeon).", "r²SCAN+rVV10 single point with band energies (8 atoms, 210 k-points, bands at 210 k-points): 10 s on 16 vCPUs (AMD EPYC).", "r²SCAN+rVV10 single point with density of states (8 atoms, 108 k-points, 864-point k-mesh for the density of states): 13 s on 16 vCPUs (Intel Xeon).", "r²SCAN+rVV10+SOC single point with density of states (8 atoms, 108 k-points, 864-point k-mesh for the density of states): 24 s on 16 vCPUs (Intel Xeon).", "Together these used 22 vCPU-minutes."]}}